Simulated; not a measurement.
{"formula": "YTe2", "space_group": "P4/nmm", "property": "orbital make-up of the electronic states", "method": {"name": "r²SCAN+rVV10, with Löwdin's projections of the states", "program": "our DFT code", "known_error": "In our tests on 61 crystals, our DFT code and VASP agreed within 0.05 eV on a centre and 1 point on a share nine times in ten, but another choice of orbitals often changes a share by 10 to 60% of itself, and typically moves a centre by 0.1 eV, or by 0.3 for an early metal's d and 0.7 for a metal's p."}, "notes": ["Our DFT code projects the states on free atoms' orbitals, made orthogonal by Löwdin's method, and our own script averages over energy, so counts and shares are approximate.", "A shell's centre is the mean energy of the middle 80% of its filled states, over all its element's atoms, and its marks are the means around their 10% and 90% points. Its count includes its share of the bonds, so a formally empty shell has one too.", "Energies are from the Fermi level, and states are counted down to −17 eV. A shell may have gaps between its marks, so its centre is a mean and needn't be a level. Weight in a distant band can pull a mark far out, and the centre too.", "Densities of states are of both spins, and are converged to about 5%, except beside narrow peaks and in dips. Those at the Fermi level are averaged over about 0.1 eV, so beside a steep edge they take in its tail.", "The rest of the states lies in shells that aren't named, such as most elements' outer s, or in no orbital, as between the atoms. Most metals' empty p shells aren't projected on, so their neighbours' counts and shares take in part of that weight.", "The d shell of Y is wide enough to take in part of the neighbours' states, so its weight in the filled states and at the Fermi level can be too high.", "These states are calculated without spin–orbit coupling, which would split Te 5p.", "The remaining notes are on the crystal's structure and ground state.", "A real form can lie above another if it is made at high pressure or temperature. DFT can also misrank two forms, as r²SCAN puts rutile above anatase, and hcp Co above bcc."], "structure": {"origin_choice": 2, "cell": {"a": 4.429, "c": 8.847}, "sites": [["Y", "2c", 0.25, 0.25, 0.271], ["Te", "2a", 0.75, 0.25, 0], ["Te", "2c", 0.25, 0.25, 0.6286]], "relaxed_in": "r²SCAN+rVV10", "starting_structure": "a calculated one from the Materials Project"}, "values": {"filled_shells": {"Y 4d": {"electrons_per_atom": 1.9, "centre_eV": null, "lower_mark_eV": null, "upper_mark_eV": -1.6}, "Te 5s": {"electrons_per_atom": 1.8, "centre_eV": -11.72, "lower_mark_eV": -13.4, "upper_mark_eV": -8.7}, "Te 5p": {"electrons_per_atom": 4.4, "centre_eV": -3.4, "lower_mark_eV": -5.7, "upper_mark_eV": -1.4}}, "states_at_the_fermi_level_per_eV_per_atom": 0.16, "mean_states_per_eV_per_atom_in_ranges_from_the_fermi_level": {"−1.5 to 0 eV": 0.26, "−0.3 to 0 eV": 0.15, "0 to 0.3 eV": 0.18, "0 to 1.5 eV": 0.33}, "shares_at_the_fermi_level_percent": {"Te 5p": 71, "Y 4d": 20, "Te 5s": 4, "the rest": 5}, "states_at_the_fermi_level_per_eV_per_atom_of_its_element": {"Y 4d": 0.096, "Te 5s": 0.011, "Te 5p": 0.17}}, "ground_state": {"method": "r²SCAN+rVV10", "program": "our DFT code", "energy_above_hull_meV_per_atom": 40, "magnetic_order": "none"}, "notes_on_the_results": {"notes": ["Part of Y 4d lies far down, among the s bands, which pull its lower mark down to −10.2 eV, and can pull its centre too, which comes out at −3.66 eV, so neither is given as a value.", "Within 1.5 eV of the Fermi level the density of states, per eV and atom and averaged over about 0.1 eV, is highest (0.91) at the upper end of that range. Within 1.5 eV of the Fermi level it is lowest (0.15) at −0.25 eV.", "The remaining notes are on the crystal's structure and ground state.", "Another structure of this formula, one from Alexandria in space group Immm, lies 19 meV per atom below the crystal."]}, "run_times": {"this_property": ["Our DFT code, r²SCAN+rVV10 single point with density of states (6 atoms, 256 k-points, 1,800-point k-mesh for the density of states): 12 s on 16 vCPUs (AMD EPYC)."]}}